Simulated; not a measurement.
{"formula": "KCr5Se8", "space_group": "C2/m", "property": "band gap and magnetic moments under pressure", "method": {"name": "r²SCAN, from cells of slightly less and more volume with the shape and atoms relaxed, at 0 K", "program": "dft", "known_error": "In our tests of r²SCAN on nine mostly stiff crystals without moments, the gap's dE/d ln V was on average 1.0 eV from the measured one and its dE/dP 7 meV per GPa, though a soft crystal's error per GPa can be many times that, and those tests say nothing of a magnet's slopes."}, "notes": ["The remaining notes are on the crystal's structure and ground state.", "r²SCAN can choose the wrong magnetic order, or give one to a crystal that really has none."], "caution": "The crystal's structure or ground state is in some doubt; see the notes after the results.", "values": {"gap_slope_with_pressure_meV_per_GPa": -43.1, "gap_slope_with_log_volume_eV": 2.14, "least_direct_gap_slope_with_log_volume_eV": 1.01, "log_moment_slope_with_log_volume": 0.39, "hydrostatic_bulk_modulus_GPa": 49.7}, "structure": {"cell": {"a": 18.958, "b": 3.677, "c": 9.103, "beta": 105.41}, "sites": [["K", "2a", 0, 0, 0], ["Cr", "2d", 0, 0.5, 0.5], ["Cr", "4i", 0.1579, 0, 0.4745], ["Cr", "4i", 0.2045, 0, 0.8343], ["Se", "4i", 0.0761, 0, 0.6509], ["Se", "4i", 0.2619, 0, 0.3442], ["Se", "4i", 0.3298, 0, 0.0115], ["Se", "4i", 0.4162, 0, 0.677]], "relaxed_in": "r²SCAN", "starting_structure": "a calculated one from the Materials Project"}, "ground_state": {"method": "r²SCAN", "program": "dft", "energy_above_hull_meV_per_atom": 0, "band_gap_eV": 0.49, "magnetic_order": "ferromagnetic"}, "notes_on_the_results": {"notes": ["With 2% less and more volume (steps of 0.02 in ln V), and the shape and atoms relaxed, in the same magnetic order, the pressure changes by +1.04 and −0.95 GPa, which is a bulk modulus of 49.7 GPa. Each 1% of volume changes a by 0.35%, b by 0.24% and c by 0.48%, and the angles too.", "The r²SCAN gap changes by −45 meV when squeezed and by +41 meV when stretched, so dE/d ln V is 2.14 eV and dE/dP is −43.1 meV per GPa.", "The least direct gap changes by −22 meV when squeezed and by +19 meV when stretched, so its dE/d ln V is 1.01 eV and its dE/dP is −20.4 meV per GPa.", "The integral of the spin density's size, which is 1.27 μB per atom, changes by −0.78% when squeezed and by +0.79% when stretched, so d ln m/d ln V is 0.39. The net moment doesn't change.", "The remaining notes are on the crystal's structure and ground state.", "The gap depends on the magnetic order: on the k-points of the final runs in r²SCAN, an order with opposed spins at +3.5 meV per Cr has a gap about 0.3 eV wider than the given order's.", "Without a U, the gap in r²SCAN of a compound with moments on an open d shell can be several times too narrow."]}, "run_times": {"this_property": ["r²SCAN relaxation in a fixed cell, 7 runs (14 atoms, 144 k-points, spin-polarised): from 24 s (1 step) to 52 s (5 steps) on 16 vCPUs (AMD EPYC), summing to 4.7 min.", "r²SCAN single point with band energies, 3 runs (14 atoms, 144 k-points, bands at 49 k-points, spin-polarised): 25 to 30 s each on 16 vCPUs (AMD EPYC), summing to 83 s.", "Together these used 97 vCPU-minutes."]}}